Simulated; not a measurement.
{"formula": "KLi6WO6", "space_group": "R-3m", "property": "magnetic ordering temperature, exchange couplings and magnons", "method": {"name": "r²SCAN+U (U = 3 eV on W) fit to collinear orders' energies, with a classical Monte Carlo", "program": "The DFT code and UppASD 6.0.2", "known_error": "On oxides and fluorides with a U it was mostly too low, and came within a quarter of the measured ordering temperature for 7 of 9 in our first test but only 1 of 11 in a second, where it gave 0.1 to 2 times the measured one, and it was far too high for a ferromagnetic iodide."}, "notes": ["These values belong to the calculated collinear order, which may well not be the real one, and another order would have others.", "The couplings are from the energies of collinear orders, with the relaxed crystal held. 6 runs were made, in cells of up to 28 atoms. The k-meshes have 40 to 50 points.", "They are fitted to E = −Σ J e·e over pairs of unit vectors, so a positive J favours parallel spins. There are 3 couplings, out to 7.1 Å, which take in those of longer bonds. They have as many terms as there are energies, so nothing tests the fit.", "The magnons are from linear spin-wave theory without anisotropy.", "The Curie–Weiss temperature is much rougher than an ordering temperature, and can have the wrong sign where couplings compete.", "A coupling's neighbours are the number of such pairs that an atom of its first site has, on average.", "With the same couplings, quantum spins S would have mean-field and Curie–Weiss temperatures (S + 1)/S times as large as these classical ones.", "With a U the couplings and magnons may still be too strong. Classical spins order too low, which can hide that in the temperature.", "The values leave out spin–orbit coupling.", "The remaining notes are on the crystal's structure and ground state.", "The gap in r²SCAN+U may be too narrow, but a U on Mo or W can also open a gap in a crystal that is really a metal.", "The magnetic orders were compared without spin–orbit coupling, which is strong on W, and can change which is lowest.", "r²SCAN+U can choose the wrong magnetic order, or give one to a crystal that really has none.", "A U can give moments to a compound with one d electron that really has none, as it does the metal SrVO₃, and VO₂, whose ions really pair."], "caution": "The crystal's structure or ground state is in some doubt; see the notes after the results.", "structure": {"cell": {"a": 8.203, "c": 7.111}, "sites": [["K", "3a", 0, 0, 0], ["Li", "18g", 0.3448, 0, 0.5], ["W", "3b", 0, 0, 0.5], ["O", "18h", 0.1196, 0.8804, 0.6503]], "relaxed_in": "r²SCAN+U (U = 3 eV on W)", "starting_structure": "a calculated one, made by putting other elements into a structure from the Materials Project or the Crystallography Open Database and relaxing it with the learned potential PET-OMat"}, "values": {"curie_temperature_K": 1.1, "mean_field_temperature_K": 1.4, "curie_weiss_temperature_K": 1.4, "model_keeps_the_order": true, "magnon_bandwidth_meV": 1.4, "spin_wave_stiffness_meV_Å2": 4.7, "exchange_stiffness_pJ_per_m": 0.01, "mean_spins_with_what_they_induce_μB": {"W": 1.0}, "chief_couplings": [{"pair": "W–W", "distance_Å": 5.3, "neighbours": 6, "J_meV": 0.02}, {"pair": "W–W", "distance_Å": 6.7, "neighbours": 6, "J_meV": 0.05}, {"pair": "W–W", "distance_Å": 7.11, "neighbours": 2, "J_meV": -0.03}]}, "ground_state": {"method": "r²SCAN+U", "program": "dft", "energy_above_hull_meV_per_atom": 15, "magnetic_order": "ferromagnetic", "kind_of_order_is_decided_in_this_method": false}, "notes_on_the_results": {"notes": ["All of one atom's couplings add up to: W +0.37 meV.", "In the model this order is stable against every small turn, so no spiral, canting or other order lies lower.", "The remaining notes are on the crystal's structure and ground state.", "The lowest calculated mixture of competing phases rests on the fitted energy of W, with which that metal's compounds are usually off by 0.1 eV for each of its atoms, and seldom by over 0.3. Alloys and other metal-rich compounds of W are left out in r²SCAN+U, and one of them might lower the mixture.", "The magnetic order is undecided, since the lowest states are too close to rank with confidence.", "The gap depends on the order: in r²SCAN+U and on the same k-points, another state, with opposed spins and no net moment, has a gap that is 0.13 eV wider."]}, "run_times": {"this_property": ["r²SCAN+U single point, 4 runs (28 atoms, spin-polarised): from 7 s (40 k-points) to 13 s (45 k-points) on 16 vCPUs (Intel Xeon), summing to 39 s.", "r²SCAN+U single point, 2 runs (28 atoms, 50 k-points, spin-polarised): 18 to 19 s each on 4 vCPUs (Intel Xeon).", "UppASD, classical Heisenberg Monte Carlo temperature scan with the model's ground state and spin waves (1 spin and 7 couplings per cell, supercells of some thousands of spins): 18 s on 16 vCPUs (AMD EPYC).", "Together these used 18 vCPU-minutes."]}}